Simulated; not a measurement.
{"formula": "ScMgAg3", "space_group": "Cmcm", "property": "plasma frequency and Fermi velocity", "method": {"name": "r²SCAN", "program": "The DFT code and BoltzTraP2 26.3.1", "known_error": "In our tests on 28 metals, its plasma frequencies missed the measured ones by 13% in the median and were mostly too high, most of all in the magnets Fe and FeSn, at 1.7 and 2.6 times the measured."}, "notes": ["BoltzTraP2 interpolated the bands from 216 irreducible k-points. The sums over the Fermi surface are at 300 K, without spin–orbit coupling. The plasma frequency is Drude's, unscreened. All electrons are taken to have one mean free path λ, which isn't calculated. Correlations that make electrons heavier are left out."], "values": {"plasma_frequency_eV": 4.46, "rms_fermi_velocity_1e5_m_per_s": 5.15, "resistivity_times_mean_free_path_1e-16_ohm_m2": 14.0, "lowest_plasma_frequency_eV": 2.93, "highest_plasma_frequency_eV": 5.05, "resistivity_times_mean_free_path_along_best_axis_1e-16_ohm_m2": 11.0, "resistivity_times_mean_free_path_along_worst_axis_1e-16_ohm_m2": 27.1}, "structure": {"cell": {"a": 4.898, "b": 15.392, "c": 4.883}, "sites": [["Sc", "4c", 0, 0.1466, 0.25], ["Mg", "4c", 0, 0.3557, 0.25], ["Ag", "4c", 0, 0.5485, 0.25], ["Ag", "4c", 0, 0.7491, 0.25], ["Ag", "4c", 0, 0.9515, 0.25]], "relaxed_in": "r²SCAN", "starting_structure": "a calculated one from the Alexandria database"}, "ground_state": {"method": "r²SCAN", "program": "dft", "energy_above_hull_meV_per_atom": 36, "magnetic_order": "none"}, "notes_on_the_results": {"notes": ["The plasma frequency is 5.05 eV along a, 5.05 along c and 2.93 along b, with a root mean square of 4.46. On their own k-mesh, these sums have 0.53 states per eV and atom at the Fermi level.", "The resistivity times λ is 11.0 × 10⁻¹⁶ Ω m² along c, 11.6 along a and 27.1 along b, with a harmonic mean of 14.0."]}, "run_times": {"this_property": ["r²SCAN single point with band energies, 3 runs (10 atoms, 240 k-points): from 6 s (bands at 84 k-points) to 22 s (bands at 320 k-points) on 16 vCPUs (AMD EPYC), summing to 36 s.", "BoltzTraP2, band interpolation and Boltzmann transport, 2 runs (10 atoms, 5 bands): 5 s (84 irreducible k-points) and 5 s (216 irreducible k-points) on 4 vCPUs (AMD EPYC).", "Together these used 10 vCPU-minutes."]}}